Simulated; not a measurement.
{"formula": "Li3YSe3", "space_group": "R-3", "property": "refractive index and optical absorption", "method": {"name": "r²SCAN by independent particles, moved to HSE06's gap, without excitons, local fields, phonons or spin–orbit coupling", "program": "dft", "known_error": "In our tests on 54 crystals with direct gaps over 1.2 eV, it missed the refractive index measured below the gap by 3% on average, while Abbe numbers were about a quarter too high, and absorption near the edge was often only half the measured."}, "notes": ["The onsets share the error of HSE06's gap. In our tests on 150 semiconductors to which it gave 1 to 4 eV, HSE06 missed the measured gap by 0.3 eV on average, and was up to about 1 eV too narrow in ionic ones.", "Coordinates of k are in the reciprocal axes of the conventional cell.", "The remaining notes are on the crystal's structure and ground state.", "The gap in r²SCAN is typically 20 to 30% too narrow, by our tests."], "caution": "Some of these results are doubtful; see the notes after them.", "structure": {"cell": {"a": 7.294, "c": 20.163}, "sites": [["Li", "18f", 0.0091, 0.3069, 0.1212], ["Y", "6c", 0, 0, 0.3339], ["Se", "18f", 0.0042, 0.3635, 0.9171]], "relaxed_in": "r²SCAN", "starting_structure": "a calculated one from the Alexandria database"}, "values": {"refractive_index_at_long_wavelengths": 2.22, "electronic_permittivity": 4.95, "refractive_index_at_589_nm": 2.34, "refractive_index_at_589_nm_by_polarisation": {"across c": 2.33, "along c": 2.36}, "birefringence_at_long_wavelengths": 0.022, "birefringence_at_589_nm": 0.03, "abbe_number": 14, "onset_of_direct_absorption_at_1_per_μm_eV": 3.8, "onset_above_band_gap_eV": 0.39, "onset_of_direct_absorption_at_10_per_μm_eV": 4.09, "direct_absorption_at_589_nm_per_μm": 0, "efficiency_of_an_ideal_solar_cell_0.5_μm_thick_by_direct_absorption_percent": 0.2}, "ground_state": {"method": "r²SCAN", "program": "dft", "energy_above_hull_meV_per_atom": 24, "magnetic_order": "none"}, "notes_on_the_results": {"notes": ["Every transition is moved up by 0.50 eV, which makes the least direct gap 3.80 eV, as in HSE06. The band gap in HSE06 is 3.41 eV, and without phonons nothing is absorbed between the two.", "The transition across r²SCAN's least direct gap, at a point near k = (0.35, 0.04, 0.1), is weak: its Kane energy 2|p|²/m is 0.40 eV, as a mean over polarisations (0.00 across c and 1.2 along c). The first transition at that point whose mean Kane energy is 1 eV or more lies 0.47 eV higher.", "Some polarisation reaches 1 per μm at 3.80 eV, and at 3.93 eV all of them do, a spread of 0.12 eV. By axis, it is first reached at 3.93 eV across c and 3.80 eV along c.", "Up to 11 eV, the mean ε₂, smoothed by 0.1 eV, has peaks of 7.5 at 4.4 eV and 7.8 at 7.0 eV.", "Spin–orbit coupling, which is left out, narrows the band gap by 0.09 eV, and may move the onsets by as much."]}, "run_times": {"this_property": ["HSE06 single point with band energies (14 atoms, 50 k-points, bands at 3 k-points): 29 s on 16 vCPUs (Intel Xeon).", "r²SCAN single point with independent-particle optics (14 atoms, 4×4×4 k-mesh, 137 bands, k·p interpolation between the k-points): 65 s on 4 vCPUs (Intel Xeon).", "r²SCAN single point with independent-particle optics (14 atoms, 4×4×4 k-mesh, 1 k-point for the optics, 37 empty bands): 22 s on 4 vCPUs (Intel Xeon).", "Together these used 14 vCPU-minutes."]}}